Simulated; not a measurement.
{"formula": "Mn2ZrNbO8", "space_group": "Cmmm", "property": "magnetocrystalline anisotropy and orbital moments", "method": {"name": "r²SCAN with spin–orbit coupling, by second variation with a local stand-in for r²SCAN's exchange–correlation kernel in the spins' response", "program": "dft", "known_error": "On 20 ferromagnetic metals in our tests, given their measured structures and orders, it had the measured easy direction for 15 and the anisotropy constant within a factor of two for 10, but another order can reverse its sign."}, "notes": ["These values belong to the calculated collinear order, which may well not be the real one, and another order would have others.", "The finest k-mesh has 3,072 points, with 83 empty bands and a smearing of 0.1 eV.", "The remaining notes are on the crystal's structure and ground state.", "r²SCAN+U can choose the wrong magnetic order, or give one to a crystal that really has none."], "caution": "The crystal's structure or ground state is in some doubt; see the notes after the results.", "structure": {"cell": {"a": 6.557, "b": 6.653, "c": 6.107}, "sites": [["Mn", "4k", 0, 0, 0.2511], ["Zr", "2b", 0.5, 0, 0], ["Nb", "2c", 0.5, 0, 0.5], ["O", "4g", 0.1815, 0, 0], ["O", "4h", 0.1901, 0, 0.5], ["O", "8n", 0, 0.3016, 0.2616]], "relaxed_in": "r²SCAN+U (U = 1.7 eV on Mn)", "starting_structure": "a calculated one from the Alexandria database"}, "values": {"anisotropy_constant_MJ_per_m3": null}, "ground_state": {"method": "r²SCAN+U", "program": "dft", "energy_above_hull_meV_per_atom": 86, "magnetic_order": "antiferromagnetic"}, "notes_on_the_results": {"notes": ["None of the figures below is given as a value, since it is an oxide or a halide that comes out as a metal, which is often false and then spoils the anisotropy.", "Spin–orbit coupling is added to the collinear state by second variation. In r²SCAN the spin moments within atomic spheres are Mn ±2.91 μB. This calculation leaves out the U, so its moments and gap differ from the ground state's.", "The easiest direction comes out as b. Spins along c cost 0.376 meV per magnetic atom more, and along a, the hardest, 0.391. The barrier between the first two is K = 0.90 MJ/m³, to within about 0.02 from the k-points and their smearing.", "Orbital moments within atomic spheres, in second variation, with the spins along b and then along c, and positive where parallel to the atom's spin: Mn −0.020 and −0.013 μB.", "In the calculated order, spins are opposed in all of the Mn–Mn pairs at 3.04 Å and in all at 3.07 Å. The real crystal's pattern can be another.", "The remaining notes are on the crystal's structure and ground state.", "The ground state's Fermi level lies about 0.7 eV above a gap of about 0.5 eV, with 1 electron between them for every 12 atoms.", "The crystal comes out as a metal with its U, which suits insulators: a U favours moments, and an order of charges or orbitals that would open a gap can be missed."]}, "run_times": {"this_property": ["r²SCAN single point with force-theorem magnetic anisotropy, 2 runs (12 atoms, 384 k-points, spin-polarised): 55 s and 3.2 min (3,072-point k-mesh for the non-self-consistent bands) on 16 vCPUs (AMD EPYC).", "pymatgen, Ewald sums of magnetic dipoles: 1 s on 4 vCPUs (Intel Xeon).", "Together these used 66 vCPU-minutes."]}}